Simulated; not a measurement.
{"formula": "Li10N3Cl", "space_group": "P-6m2", "property": "relaxed structure and formation energy", "method": {"name": "r²SCAN", "program": "dft", "known_error": "On compounds other than oxides and halides in our tests, it missed measured formation enthalpies by 0.06 eV per atom and volumes by 1.6% on average. Its competing phases and elements may have used any of our builds. Put on one zero, their energies agreed within 0.13 meV per atom in nine of ten, but about one magnetic run in fifty ended in another state."}, "notes": ["A learned potential took the relaxation's first steps, and DFT finished it. No distortion of lower symmetry was looked for, except any that an order of spins or orbitals brings, so the crystal may be unstable against one.", "The hull is built from a list of measured and predicted phases of these elements, in the same method. Most of those were relaxed by a learned potential and then loosely by DFT, which in a few left the potential's cell as it was.", "A label such as Li1 counts that element's sites, in the structure's order.", "The formation energy is relative to bcc Li, N₂ molecules and Cl₂ molecules.", "Our list of phases has no other structure of this formula, so none was compared.", "The gap in r²SCAN is typically 20 to 30% too narrow, by our tests."], "structure": {"cell": {"a": 7.325, "c": 3.815}, "sites": [["Li", "1a", 0, 0, 0], ["Li", "3j", 0.1678, 0.8322, 0], ["Li", "3j", 0.555, 0.445, 0], ["Li", "3k", 0.8417, 0.1583, 0.5], ["N", "3j", 0.8418, 0.1582, 0], ["Cl", "1d", "1/3", "2/3", 0.5]], "relaxed_in": "r²SCAN", "before_relaxation": {"source": "a calculated one, made by putting other elements into a structure from the Materials Project or the Crystallography Open Database and relaxing it with the learned potential PET-OMat", "space_group": "P-6m2", "cell": {"a": 7.362, "c": 3.831}, "sites": [["Li", "1a", 0, 0, 0], ["Li", "3j", 0.1686, 0.8314, 0], ["Li", "3j", 0.5554, 0.4446, 0], ["Li", "3k", 0.8423, 0.1577, 0.5], ["N", "3j", 0.8417, 0.1583, 0], ["Cl", "1d", "1/3", "2/3", 0.5]]}}, "values": {"formation_energy_eV_per_atom": -0.669, "energy_above_hull_meV_per_atom": 17, "cohesive_energy_eV_per_atom": 2.91, "band_gap_eV": 1.94, "gap_is_direct": false, "least_direct_gap_eV": 2.25, "density_g_per_cm3": 1.38, "volume_Å3_per_atom": 12.66, "magnetic_order": "none", "dimensions_of_bonding": 3, "is_polar": false, "nearest_neighbours_Å": {"Li–N": 1.91, "Li–Cl": 2.84}, "neighbours": {"Li1": "3 N at 2.01 Å [LiN₃ trigonal plane]", "Li2": "2 N at 2.07 Å, 7 Li (1 at 2.13, 2 at 2.53 and 4 at 2.82 Å) and 2 Cl at 2.84 Å [LiN₂Cl₂ tetrahedron, uneven bonds, angles 84 to 114°]", "Li3": "2 N at 1.95 Å (162° apart)", "Li4": "2 N at 1.91 Å (180° apart)", "N": "7 Li at 1.91 to 2.07 Å [NLi₇ pentagonal bipyramid]", "Cl": "6 Li at 2.84 Å [ClLi₆ trigonal prism]"}, "lowest_mixture_of_other_formulas": [{"formula": "Li3N", "space_group": "P6/mmm", "share_of_atoms": 0.571, "formation_energy_eV_per_atom": -0.446, "structure_is_from": "the Materials Project"}, {"formula": "Li4NCl", "space_group": "R-3m", "share_of_atoms": 0.429, "formation_energy_eV_per_atom": -1.006, "structure_is_from": "the Materials Project"}], "energy_above_that_mixture_meV_per_atom": 17}, "notes_on_the_results": {"notes": ["Through its 3 N, Li1 shares edges with 3 Li, and corners with 12 Li (Li–N–Li 90 to 141°). Through its 2 N and 2 Cl, Li2 shares edges with 3 Li, and corners with 16 Li (Li–N/Cl–Li 78 to 156°). Through their 2 N, Li3 and Li4 each share corners with 12 Li (Li–N–Li 78 to 180°).", "The relaxed crystal is itself among the listed phases, one built by analogy with a form of Li₁₀N₃Br.", "No moments survive from a start with parallel spins.", "The band gap is indirect, from H to Γ. The least direct gap lies at A."]}, "run_times": {"relaxation_and_ground_state": ["The learned potential PET-MAD, first guess at the structure, which DFT may not use (14 atoms): 9 s on 4 vCPUs (Intel Xeon).", "r²SCAN single point (14 atoms, 96 k-points, spin-polarised): 19 s on 4 vCPUs (Intel Xeon).", "r²SCAN relaxation (14 atoms, 96 k-points, 6 steps): 16 s on 4 vCPUs (Intel Xeon).", "r²SCAN relaxation (14 atoms, 250 k-points, 2 steps): 7 s on 16 vCPUs (Intel Xeon).", "r²SCAN single point with band energies, 3 runs (14 atoms, 96 k-points): from 8 s (bands at 21 k-points) to 16 s (bands at 55 k-points) on 4 vCPUs (Intel Xeon), summing to 36 s.", "Together these used 7.2 vCPU-minutes."]}}